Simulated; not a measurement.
{"formula": "EuPt4Ge12", "space_group": "Im-3", "property": "magnetic moments under pressure", "method": {"name": "r²SCAN, from cells of slightly less and more volume with the shape and atoms relaxed, at 0 K", "program": "dft", "known_error": "In our tests of r²SCAN on three strongly magnetic metals, the net moment's fall with pressure was within 12% of the measured one in two of them, but three times too small in YFe₂, and in 29 crystals whose d ln m/d ln V was 1 or more, another meta-GGA found no magnetic order in half, and typically differed by a factor of two in the rest."}, "notes": ["The values leave out spin–orbit coupling.", "The remaining notes are on the crystal's structure and ground state.", "r²SCAN puts Eu's filled 4f levels too high, which narrows the gap of a compound of divalent Eu or closes it, and its volume can be 5% too small.", "r²SCAN can choose the wrong magnetic order in a metal."], "caution": "Some of these results are doubtful; see the notes after them.", "values": {"log_moment_slope_with_log_volume": 0.03, "hydrostatic_bulk_modulus_GPa": 114}, "structure": {"cell": {"a": 8.66}, "sites": [["Eu", "2a", 0, 0, 0], ["Pt", "8c", 0.25, 0.25, 0.25], ["Ge", "24g", 0, 0.1499, 0.3541]], "relaxed_in": "r²SCAN", "starting_structure": "a calculated one from the Materials Project"}, "ground_state": {"method": "r²SCAN", "program": "dft", "energy_above_hull_meV_per_atom": 24, "magnetic_order": "antiferromagnetic"}, "notes_on_the_results": {"notes": ["With 2% less and more volume (steps of 0.02 in ln V), and the shape and atoms relaxed, in the same magnetic order, the pressure changes by +2.38 and −2.16 GPa, which is a bulk modulus of 114 GPa.", "The integral of the spin density's size, which is 0.42 μB per atom, changes by −0.07% when squeezed and by +0.06% when stretched, so d ln m/d ln V is 0.03.", "Its elastic constants didn't settle whether the structure is mechanically stable, and these results are for it with its symmetry kept.", "The remaining notes are on the crystal's structure and ground state.", "A non-collinear magnetic order, of which none was calculated, is likely to be lower."]}, "run_times": {"this_property": ["r²SCAN relaxation in a fixed cell, 7 runs (34 atoms, 128 k-points, spin-polarised): from 1.8 min (2 steps) to 3.9 min (4 steps) on 16 vCPUs (AMD EPYC), summing to 20 min."]}}